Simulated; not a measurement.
{"material": "Pt2Ge", "space_group": "P-62m (189)", "method": "Plane-wave PAW DFT in our DFT code, on a perfect, fully ordered crystal, which may really be disordered, or stable only at another pressure or temperature. The main method, r²SCAN, relaxed it at 0 K within its space group, and searched its primitive cell for a lower electronic or magnetic state. Its Fermi surface is in r²SCAN, PBEsol, LAK (the meta-GGA of Lebeda, Aschebrock and Kümmel), HSE06 and r²SCAN with spin–orbit coupling, all from that structure and any moments, with no further search. Spin–orbit coupling is left out unless it's named. The interpolated bands were cut into sheets at a row of energies, for a thermal mean at 295 K, and Chambers's formula was summed over the electrons' semiclassical orbits on them, without magnetic breakdown. Except in any section on phonons, the scattering isn't calculated. Every state is assumed to have either the same mean free path λ or the same relaxation time, whose size then cancels from the weak-field Hall coefficient.", "definitions": "The Hall tensor R is that of E = (R B) × J, and is negative for electrons. Its mean is a third of its trace. The Hall density is 1/|eR|, from that mean, and counts the carriers only for a single round pocket. ρλ is the resistivity times an equal path, and its mean is that of the mean conductivity. The Hall mobility is the size of the mean R over the mean resistivity, so in an anisotropic metal it mixes directions. It's left out where the anisotropy is extreme, or puts it above the mobility for every choice of axes. The ballistic conductance is per area of the named plane. x lies along a, y in the plane of a and b, and z at right angles to both.", "tests": "Our tests, as shares of a Hall tensor's largest component (or of 0.5e-10 m³/C, if that is more), for assumed scattering: in the main method, finer meshes and sheets moved about 4,000 metals' tensors at 0 K by a median 0.3%, about one in 100 by over 10%, and the worst by 56%. Our own sum over the triangles stands in for the orbits where the usual sheets failed, where ρλ differs over tenfold between directions, or where the tensors at 0 and 295 K lie very far apart. In PBEsol, VASP with BoltzTraP2 repeated 131 cells of up to 8 atoms within a median 2.5% for equal paths and 5% for equal times, though a tenth were over about 20% off, and the worst 73%. The finer settings moved the mean transverse magnetoresistance at 100 T nm by a median 0.3% of itself and up to 20%, where it's over 0.001%. HSE06's k-mesh is twice as coarse as the others', and neither it nor the phonons' meshes were tested.", "lab_check": "Our Hall coefficients missed their lab check, which was fixed beforehand for equal paths. In 15 nonmagnetic compounds at room temperature, two of them silicides and none an aluminide, the main method's differed from the measured ones by a median 59%, with one sign wrong, and 5 of 14 elements' signs were wrong too. For equal times the compounds' differed by 57%, with no sign wrong. With the phonons' own scattering they differed by 39%, with no sign wrong, in the 14 that gave a value. Most of the measurements are of films or were read off figures, and three doubtful ones were left out. Other studies of three of our worst misses, which we looked for only afterwards, differ from those used by up to tenfold and lie nearer to ours, so these figures may overstate our errors up to twofold.", "series": ["The Ge–Pt system: Hall coefficients"], "doubts": ["Some of these results are doubtful; see the notes after them."], "with_the_phonons'_scattering": "Its phonons weren't calculated, so its stability is unchecked too.", "Hall_coefficient_at_295_K_for_assumed_scattering_1e-10_m3_C": {"r²SCAN": {"equal_mean_free_paths": {"field along a": 5.8, "field along c": -2.44, "mean": 3.05}, "equal_relaxation_times": {"field along a": 2.61, "field along c": -6.02, "mean": -0.266}}, "PBEsol": {"equal_mean_free_paths": {"field along a": 5.75, "field along c": -2.56, "mean": 2.98}, "equal_relaxation_times": {"field along a": 2.38, "field along c": -6.51, "mean": -0.584}}, "LAK": {"equal_mean_free_paths": {"field along a": 5.97, "field along c": -2.78, "mean": 3.05}, "equal_relaxation_times": {"field along a": 2.92, "field along c": -5.91, "mean": -0.025}}, "HSE06": {"equal_mean_free_paths": {"field along a": 5.62, "field along c": -4.61, "mean": 2.21}, "equal_relaxation_times": {"field along a": 2.51, "field along c": -7.36, "mean": -0.778}}, "r²SCAN with spin–orbit coupling": {"equal_mean_free_paths": {"field along a": 6.23, "field along c": -6.08, "mean": 2.13}, "equal_relaxation_times": {"field along a": 3.02, "field along c": -9.08, "mean": -1.02}}}, "its_mean_for_equal_paths": {"sign": "All 5 methods with a value have it positive, though they share that assumption.", "range_across_methods_1e-10_m3_C": 0.92, "as_percent_of_their_mean_size": 34.0, "equal_times_give_the_opposite_sign_in": ["r²SCAN", "PBEsol", "HSE06", "r²SCAN with spin–orbit coupling"]}, "from_that_mean": {"LAK": {"sign": "as of holes", "Hall_density_1e22_per_cm3": 2.04, "Hall_density_per_atom": 0.316, "Hall_mobility_for_each_nm_of_path_cm2_V_s": 1.46}}, "by_band_in_r²SCAN_for_equal_paths": {"about": "The bands near the Fermi level, upwards in energy, but for those with next to no part. Two that a screw axis sticks together on a face of the zone count as one.", "bands": [{"percent_of_the_conductivity": 12.3, "part_of_the_mean_Hall_coefficient_1e-10_m3_C": 4.52}, {"percent_of_the_conductivity": 50.8, "part_of_the_mean_Hall_coefficient_1e-10_m3_C": 3.06}, {"percent_of_the_conductivity": 25.6, "part_of_the_mean_Hall_coefficient_1e-10_m3_C": -2.45}, {"percent_of_the_conductivity": 11.3, "part_of_the_mean_Hall_coefficient_1e-10_m3_C": -2.07}]}, "magnetoresistance": {"about": "The rise of the resistivity in a field, in % and to no finer than 0.001, for equal paths. It depends only on the field times the path. A mean is over fields and currents along x, y and z. These values have no lab check.", "transverse_mean": {"r²SCAN": {"100 T nm": 1.6, "1000 T nm": 52.0}, "PBEsol": {"100 T nm": 1.6, "1000 T nm": 52.0}, "LAK": {"100 T nm": 1.7, "1000 T nm": 52.0}, "HSE06": {"100 T nm": 1.6, "1000 T nm": 50.0}, "r²SCAN with spin–orbit coupling": {"100 T nm": 1.5, "1000 T nm": 49.0}}, "longitudinal_mean": {"r²SCAN": {"100 T nm": 0.48, "1000 T nm": 12.0}, "PBEsol": {"100 T nm": 0.46, "1000 T nm": 11.0}, "LAK": {"100 T nm": 0.51, "1000 T nm": 12.0}, "HSE06": {"100 T nm": 0.46, "1000 T nm": 12.0}, "r²SCAN with spin–orbit coupling": {"100 T nm": 0.45, "1000 T nm": 12.0}}, "in_r²SCAN_at_100_T_nm": {"field along x": {"current along x": 0.7, "current along y": 1.9, "current along z": 1.4}, "field along y": {"current along x": 1.9, "current along y": 0.65, "current along z": 1.4}, "field along z": {"current along x": 1.6, "current along y": 1.6, "current along z": 0.088}}}, "Fermi_surface": {"r²SCAN": {"rho_lambda_1e-16_ohm_m2": {"along a": 26.4, "along c": 14.4, "mean": 20.7}, "mean_speed_1e5_m_s": 7.7, "ballistic_conductance_1e15_S_m2": {"(0001)": 0.464, "(10-10)": 0.309, "(11-20)": 0.319, "(10-11)": 0.422}}, "PBEsol": {"rho_lambda_1e-16_ohm_m2": {"along a": 26.8, "along c": 14.4, "mean": 20.8}, "mean_speed_1e5_m_s": 7.17, "ballistic_conductance_1e15_S_m2": {"(0001)": 0.464, "(10-10)": 0.306, "(11-20)": 0.315, "(10-11)": 0.421}}, "LAK": {"rho_lambda_1e-16_ohm_m2": {"along a": 26.6, "along c": 14.7, "mean": 21.0}, "mean_speed_1e5_m_s": 7.87, "ballistic_conductance_1e15_S_m2": {"(0001)": 0.455, "(10-10)": 0.306, "(11-20)": 0.316, "(10-11)": 0.414}}, "HSE06": {"rho_lambda_1e-16_ohm_m2": {"along a": 28.5, "along c": 14.6, "mean": 21.6}, "mean_speed_1e5_m_s": 9.07, "ballistic_conductance_1e15_S_m2": {"(0001)": 0.452, "(10-10)": 0.29, "(11-20)": 0.299, "(10-11)": 0.409}}, "r²SCAN with spin–orbit coupling": {"rho_lambda_1e-16_ohm_m2": {"along a": 28.4, "along c": 15.2, "mean": 22.0}, "mean_speed_1e5_m_s": 7.03, "ballistic_conductance_1e15_S_m2": {"(0001)": 0.44, "(10-10)": 0.291, "(11-20)": 0.298, "(10-11)": 0.398}}}, "at_0_K": {"Hall_coefficient_1e-10_m3_C": {"r²SCAN": {"equal_mean_free_paths": {"field along a": 5.84, "field along c": -2.39, "mean": 3.1}, "equal_relaxation_times": {"field along a": 2.65, "field along c": -6.0, "mean": -0.237}}}, "largest_change_of_a_component_with_finer_meshes_and_sheets_in_r²SCAN": {"equal_mean_free_paths": {"1e-10_m3_C": 0.007, "percent_of_the_largest_component": 0.1}, "equal_relaxation_times": {"1e-10_m3_C": 0.005, "percent_of_the_largest_component": 0.1}}}, "copper_calculated_likewise": {"Hall_coefficient_at_295_K_1e-10_m3_C": {"with_the_phonons'_scattering": {"r²SCAN": -0.399, "PBEsol": -0.389, "RPBE": -0.477}, "equal_mean_free_paths": {"r²SCAN": -0.357, "PBEsol": -0.358, "LAK": -0.35, "HSE06": -0.375}, "equal_relaxation_times": {"r²SCAN": -0.452, "PBEsol": -0.453, "LAK": -0.444, "HSE06": -0.472}}, "transverse_magnetoresistance_at_100_T_nm_percent": {"r²SCAN": 0.027, "PBEsol": 0.027, "LAK": 0.027, "HSE06": 0.028}}, "structure_in_r²SCAN": {"conventional_cell": {"lengths_A": [6.714, 6.714, 3.5678], "angles_deg": [90.0, 90.0, 120.0]}, "primitive_vectors_A": [[6.714, 0.0, 0.0], [-3.357, 5.8145, 0.0], [0.0, 0.0, 3.5678]], "fractional_sites": [["Pt", 0.3792, 0.0, 0.0], ["Pt", 0.0, 0.3792, 0.0], ["Pt", 0.6208, 0.6208, 0.0], ["Pt", 0.7182, 0.0, 0.5], ["Pt", 0.0, 0.7182, 0.5], ["Pt", 0.2818, 0.2818, 0.5], ["Ge", 0.0, 0.0, 0.0], ["Ge", 0.3333, 0.6667, 0.5], ["Ge", 0.6667, 0.3333, 0.5]]}, "notes_on_the_results": {"doubts": ["The mean Hall coefficient's sign depends on the scattering: r²SCAN's for equal paths is the opposite of that for equal times, and so may be wrong."]}, "run_times": ["r²SCAN relaxation of the crystal, with a search for lower electronic states, in our DFT code (9 atoms): 189 s on 32 vCPUs (Intel Xeon).", "r²SCAN Fermi sheets at 295 K, with their orbits in a magnetic field, in our DFT code (9 atoms): 116 s on 16 vCPUs (AMD EPYC).", "r²SCAN Fermi sheets at 0 K, with their orbits in a magnetic field, in our DFT code, 2 runs (9 atoms): 37 to 39 s each on 16 vCPUs (AMD EPYC, Intel Xeon).", "PBEsol Fermi sheets at 295 K, with their orbits in a magnetic field, in our DFT code (9 atoms): 191 s on 16 vCPUs (Intel Xeon).", "LAK Fermi sheets at 295 K, with their orbits in a magnetic field, in our DFT code (9 atoms): 109 s on 16 vCPUs (Intel Xeon).", "HSE06 Fermi sheets at 295 K, with their orbits in a magnetic field, in our DFT code (9 atoms): 240 s on 16 vCPUs (Intel Xeon).", "r²SCAN with spin–orbit coupling Fermi sheets at 295 K, with their orbits in a magnetic field, in our DFT code (9 atoms): 523 s on 16 vCPUs (Intel Xeon)."]}